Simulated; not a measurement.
{"formula": "La3InTe6", "space_group": "Cmc2_1", "property": "surface energy and band edges", "of": {"face": "(1 1 1)", "terminations": ["La, with Te at 0.54 Å beneath it as cut", "Te, with In at 0.08 Å beneath it as cut"]}, "method": {"name": "r²SCAN+rVV10 on a slab, with HSE06 for the band edges that are marked so", "program": "dft", "known_error": "In our tests on ten faces, ionisation energies were on average 0.4 eV off in HSE06 and 0.8 in r²SCAN, and up to 1.1 and 1.7 too low (MgO), and seven faces' affinities 0.3 and 0.4 eV off on average, and up to 0.9 and 1.2; the surface energy is untested."}, "notes": ["The band edges are the crystal's own, and leave out the face's states in the gap, which either side may hold.", "The cut breaks 6.5 La–Te (3.15 to 3.38 Å) and 1.6 In–Te (2.77 Å) bonds per nm², for the two new faces together.", "The slab's two sides differ, so its energy and stress are their means, and any pair of numbers is in the order of the terminations.", "The slab is bare and stoichiometric. A learned potential (PET-OMat) chose its cut and starting positions, from which r²SCAN+rVV10 relaxed it, with its middle held. A reconstruction may have been missed.", "The remaining notes are on the crystal's structure and ground state.", "Without spin–orbit coupling, a narrow gap in r²SCAN+rVV10 of a compound of Sb, Te, Hg or Tl can be too wide as well as too narrow.", "With spin–orbit coupling a gap in r²SCAN+rVV10 is usually too narrow, so it needn't be nearer the real one than the gap without."], "caution": "Some of these results are doubtful; see the notes after them.", "structure": {"cell": {"a": 12.537, "b": 15.445, "c": 7.562}, "sites": [["La", "4a", 0, 0.0958, 0], ["La", "8b", 0.1821, 0.4036, 0.1065], ["In", "4a", 0, 0.2958, 0.6412], ["Te", "4a", 0, 0.2768, 0.2763], ["Te", "4a", 0, 0.4641, 0.7958], ["Te", "8b", 0.1628, 0.0369, 0.3014], ["Te", "8b", 0.1744, 0.2316, 0.8321]], "relaxed_in": "r²SCAN+rVV10", "starting_structure": "a calculated one from the Alexandria database", "slab": {"atoms": 60, "thickness_A": 17.9, "surface_cell": {"a": 9.95, "b": 12.49, "gamma": 80.6}}}, "values": {"mean_surface_energy_J_per_m2": 0.57, "ionisation_energy_eV": [5.14, 5.14], "electron_affinity_eV": [3.94, 3.94], "ionisation_energy_hse06_eV": [5.31, 5.26], "electron_affinity_hse06_eV": [3.78, 3.72], "empty_surface_states_below_conduction_bottom_eV": 0.33, "mean_tensile_surface_stress_averaged_over_directions_N_per_m": 0.3, "outer_atoms_move_out_from_slab_middle_A": [{"La": -0.62}, {"Te": 0.01}]}, "ground_state": {"method": "r²SCAN+rVV10", "program": "dft", "energy_above_hull_meV_per_atom": 40, "magnetic_order": "none"}, "notes_on_the_results": {"notes": ["The values leave out spin–orbit coupling, which takes the crystal's gap from 1.20 to 1.04 eV, and can move both band edges.", "Another cut of this face, which the learned potential puts about as low or lower, wasn't calculated to the end or failed a check.", "The remaining notes are on the crystal's structure and ground state.", "The ground state's band edges weren't searched for again with spin–orbit coupling, so its gap with that may be too wide."]}, "run_times": {"this_property": ["The learned potential PET-OMat, first guess at the structure, which DFT may not use (20 atoms): 10 s on 4 vCPUs (AMD EPYC).", "The learned potential PET-OMat, screening and relaxations of candidate slabs, 4 runs (at most 128 atoms): from 98 s (1 face) to 10 min (13 faces) on 16 vCPUs, summing to 16 min.", "r²SCAN+rVV10 relaxation in a fixed cell, 2 runs (40 atoms, 6 k-points, cell with vacuum): 2.5 min (5 steps) and 3.1 min (6 steps) on 4 vCPUs (Intel Xeon 6975P-C).", "r²SCAN+rVV10 relaxation in a fixed cell, 6 runs (cell with vacuum): from 29 s (40 atoms, 6 k-points, 5 steps) to 3.3 min (60 atoms, 9 k-points, 5 steps) on 16 vCPUs, summing to 9.0 min.", "r²SCAN+rVV10 single point, 8 runs: from 23 s (20 atoms, 3×3×3 k-mesh) to 3.0 min (40 atoms, 9 k-points, cell with vacuum) on 4 vCPUs (Intel Xeon), summing to 13 min.", "r²SCAN+rVV10 single point, 19 runs: from 12 s (40 atoms, 4 k-points, cell with vacuum) to 9.4 min (120 atoms, 4 k-points, cell with vacuum) on 16 vCPUs, summing to 48 min.", "r²SCAN+rVV10 single point, 3 runs (cell with vacuum): from 7.7 min (120 atoms, 15 k-points) to 25 min (200 atoms, 9 k-points) on 32 vCPUs (Intel Xeon), summing to 45 min.", "r²SCAN+rVV10 single point with band energies, 5 runs: from 24 s (20 atoms, 36 k-points, bands at 1 k-point) to 5.3 min (60 atoms, 9 k-points, bands at 14 k-points, cell with vacuum) on 16 vCPUs, summing to 13 min.", "r²SCAN+rVV10 single point with band energies (20 atoms, 3×3×3 k-mesh, bands at 1 k-point): 79 s on 4 vCPUs (Intel Xeon).", "HSE06 single point with band energies (20 atoms, 16 k-points, bands at 5 k-points): 45 s on 32 vCPUs (AMD EPYC).", "HSE06 single point, 4 runs (40 atoms, cell with vacuum): from 92 s (2 k-points) to 2.8 min (6 k-points) on 16 vCPUs, summing to 8.2 min.", "Together these used 51 vCPU-hours.", "These runs were for 7 cuts of its faces together."]}}